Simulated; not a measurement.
{"formula": "In2HfF6", "space_group": "C2/m", "property": "Bader charges", "method": {"name": "r²SCAN+rVV10, with Bader's analysis of the density", "program": "our DFT code", "known_error": "In our tests on over 100 crystals, our DFT code's and VASP's mean charges of an element differed by 0.01 e in the median, and by about 0.3 e at most, in perchlorates, where our DFT code's match a calculation with all the electrons."}, "notes": ["A Bader charge is not an oxidation state: in a salt it's usually smaller, and in an alloy it also counts how the atoms share the space.", "Our own script averages the atoms' charges, and gives any maximum of the density on a bond between two like atoms of a non-metal or metalloid to those atoms.", "The values leave out spin–orbit coupling.", "The remaining notes are on the crystal's structure and ground state.", "The gap of a halide in r²SCAN+rVV10 is typically 25 to 35% too narrow, by our tests."], "values": {"mean_charges_e": {"In": 0.93, "Hf": 2.9, "F": -0.79}, "mean_basin_volumes_Å3": {"In": 29.2, "Hf": 9.7, "F": 15.8}}, "structure": {"cell": {"a": 6.746, "b": 7.522, "c": 6.803, "beta": 109.48}, "sites": [["In", "4i", 0.3589, 0, 0.6681], ["Hf", "2a", 0, 0, 0], ["F", "4i", 0.3079, 0, 0.0276], ["F", "8j", 0.0498, 0.1858, 0.2201]], "relaxed_in": "r²SCAN+rVV10", "starting_structure": "a calculated one from the Alexandria database"}, "ground_state": {"method": "r²SCAN+rVV10", "program": "our DFT code", "energy_above_hull_meV_per_atom": 63, "magnetic_order": "none"}, "run_times": {"this_property": ["Our DFT code, r²SCAN+rVV10 single point with Bader charges (9 atoms, 240 k-points): 20 s on 4 vCPUs (AMD EPYC)."]}}